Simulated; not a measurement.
{"formula": "CaInF5", "space_group": "Immm", "property": "Bader charges", "method": {"name": "r²SCAN, with Bader's analysis of the density", "program": "our DFT code", "known_error": "In our tests on over 100 crystals, our DFT code's and VASP's mean charges of an element differed by 0.01 e in the median, and by about 0.3 e at most, in perchlorates, where our DFT code's match a calculation with all the electrons."}, "notes": ["A Bader charge is not an oxidation state: in a salt it's usually smaller, and in an alloy it also counts how the atoms share the space.", "Our own script averages the atoms' charges, and gives any maximum of the density on a bond between two like atoms of a non-metal or metalloid to those atoms.", "The remaining notes are on the crystal's structure and ground state.", "The gap of a halide in r²SCAN is typically 25 to 35% too narrow, by our tests."], "structure": {"cell": {"a": 4.086, "b": 6.771, "c": 8.443}, "sites": [["Ca", "2a", 0, 0, 0], ["In", "2c", 0.5, 0.5, 0], ["F", "2d", 0.5, 0, 0.5], ["F", "4h", 0, 0.3082, 0.5], ["F", "4i", 0, 0, 0.2575]], "relaxed_in": "r²SCAN", "starting_structure": "a calculated one from the Alexandria database"}, "values": {"mean_charges_e": {"Ca": 1.73, "In": 2.23, "F": -0.79}, "mean_basin_volumes_Å3": {"Ca": 13.0, "In": 10.9, "F": 17.8}}, "ground_state": {"method": "r²SCAN", "program": "our DFT code", "energy_above_hull_meV_per_atom": 65, "magnetic_order": "none"}, "notes_on_the_results": {"notes": ["The basins leave out 3% of the cell, where the density is under 0.001 electrons per bohr³.", "The remaining notes are on the crystal's structure and ground state.", "Another structure of this formula, one built by analogy in space group P2_1/c, lies 33 meV per atom below the crystal."]}, "run_times": {"this_property": ["Our DFT code, r²SCAN single point with Bader charges (7 atoms, 360 k-points): 10 s on 4 vCPUs (AMD EPYC)."]}}